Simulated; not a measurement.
{"formula": "Nb14RhIr", "space_group": "Cmmm", "property": "orbital make-up of the electronic states", "method": {"name": "r²SCAN, with Löwdin's projections of the states", "program": "our DFT code", "known_error": "In our tests on 61 crystals, our DFT code and VASP agreed within 0.05 eV on a centre and 1 point on a share nine times in ten, but another choice of orbitals often changes a share by 10 to 60% of itself, and typically moves a centre by 0.1 eV, or by 0.3 for an early metal's d and 0.7 for a metal's p."}, "notes": ["Our DFT code projects the states on free atoms' orbitals, made orthogonal by Löwdin's method, and our own script averages over energy, so counts and shares are approximate.", "A shell's centre is the mean energy of the middle 80% of its filled states, over all its element's atoms, and its marks are the means around their 10% and 90% points. Its count includes its share of the bonds, so a formally empty shell has one too.", "Energies are from the Fermi level, and states are counted down to −12 eV, or −17 for Nb 4d. A shell may have gaps between its marks, so its centre is a mean and needn't be a level. Weight in a distant band can pull a mark far out, and the centre too.", "Densities of states are of both spins, and are converged to about 5%, except beside narrow peaks and in dips. Those at the Fermi level are averaged over about 0.1 eV, so beside a steep edge they take in its tail.", "The rest of the states lies in shells that aren't named, such as most elements' outer s, or in no orbital, as between the atoms. Most metals' empty p shells aren't projected on, so their neighbours' counts and shares take in part of that weight.", "These states are calculated without spin–orbit coupling, which would split Ir 5d."], "structure": {"cell": {"a": 6.56, "b": 9.285, "c": 9.146}, "sites": [["Nb", "2a", 0, 0, 0], ["Nb", "2b", 0.5, 0, 0], ["Nb", "4e", 0.25, 0.25, 0], ["Nb", "4f", 0.25, 0.25, 0.5], ["Nb", "8n", 0, 0.2501, 0.2553], ["Nb", "8o", 0.2495, 0, 0.2577], ["Rh", "2c", 0.5, 0, 0.5], ["Ir", "2d", 0, 0, 0.5]], "relaxed_in": "r²SCAN", "starting_structure": "a calculated one from the Alexandria database"}, "values": {"filled_shells": {"Nb 4d": {"electrons_per_atom": 4.2, "centre_eV": -1.88, "lower_mark_eV": -3.8, "upper_mark_eV": -0.4}, "Rh 4d": {"electrons_per_atom": 8.2, "centre_eV": -3.28, "lower_mark_eV": -4.4, "upper_mark_eV": -1.3}, "Ir 5d": {"electrons_per_atom": 7.8, "centre_eV": -3.63, "lower_mark_eV": -4.6, "upper_mark_eV": -1.5}}, "states_at_the_fermi_level_per_eV_per_atom": 0.85, "mean_states_per_eV_per_atom_in_ranges_from_the_fermi_level": {"−1.5 to 0 eV": 1.24, "−0.3 to 0 eV": 1.0, "0 to 0.3 eV": 0.71, "0 to 1.5 eV": 0.76}, "shares_at_the_fermi_level_percent": {"Nb 4d": 80, "Rh 4d": 3, "Ir 5d": 3, "the rest": 14}, "states_at_the_fermi_level_per_eV_per_atom_of_its_element": {"Nb 4d": 0.77, "Rh 4d": 0.43, "Ir 5d": 0.39}}, "ground_state": {"method": "r²SCAN", "program": "our DFT code", "energy_above_hull_meV_per_atom": 28, "magnetic_order": "none"}, "notes_on_the_results": {"notes": ["Within 1.5 eV of the Fermi level the density of states, per eV and atom and averaged over about 0.1 eV, is highest (1.39) at −0.45 eV. Within 1.5 eV of the Fermi level it is lowest (0.62) at +1.25 eV."]}, "run_times": {"this_property": ["Our DFT code, r²SCAN single point with density of states (16 atoms, 196 k-points, 1,008-point k-mesh for the density of states): 29 s on 16 vCPUs (AMD EPYC)."]}}